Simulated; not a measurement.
{"formula": "ZnNiF4", "space_group": "Cmmm", "property": "phonon spectrum", "method": {"name": "harmonic phonons by finite displacements in r²SCAN+U", "program": "The DFT code for the forces and phonopy 4.13 for the dynamical matrices, with our own scripts for the force constants, their interpolation and the sums", "known_error": "In our tests of r²SCAN on magnetic insulators, mostly with a U, the highest optical frequency at Γ, without any longitudinal shift, was typically 1% from the measured one and at worst 35% (17 crystals), and the entropy, which lacks the spins' part, up to 22% too low (4). Those tests had phonopy's usual interpolation, and not this one, which hasn't been tested against measurement. It's least sure for the softest sound waves, which it can make too stiff or too soft, and so for the displacements, above all in layers, chains or molecules."}, "notes": ["The force constants are from frozen waves at 10 distinct wavevectors, on a superlattice that is at least 11 Å across.", "Its magnetic state has less symmetry than its space group, as has any distortion that comes with it, which can split modes, and where it makes two kinds of one named point, the softer is listed.", "The LO–TO splitting is from Born charges and ε∞ found by perturbation theory with PBEsol+U, on the crystal as relaxed in PBEsol+U, with a U of 6.2 eV on Ni, so the longitudinal modes and the highest frequency are less sure than the rest.", "The sums over the modes are given whether or not the crystal survives to each temperature, and leave out anharmonicity, thermal expansion and the spins' part.", "An instability between the calculated wavevectors could be missed, as could a weak one to a uniform strain.", "The Debye temperature is that of a Debye spectrum with the same mean frequency, and can lie far from the usual one, which rests on the sound waves.", "Wavevectors q are in the reciprocal axes of the conventional cell.", "The remaining notes are on the crystal's structure and ground state.", "In our tests on five chlorides and bromides, the gap in r²SCAN with a U was up to 1.5 eV too narrow. We have tested no fluoride, whose gap may be several eV too narrow.", "r²SCAN+U can choose the wrong magnetic order, or give one to a crystal that really has none."], "values": {"has_imaginary_modes": false, "highest_frequency_cm-1": 538, "optical_frequencies_at_gamma_cm-1": [59, 137, 192, 194, 254, 256, 258, 281, 301, 335, 379, 383, 407, 424, 528], "frequencies_at_zone_boundary_cm-1": {"q = (1, 0, 1/2)": [75, 107, 159, 172, 185, 185, 200, 224, 255, 270, 344, 348, 366, 368, 379, 387, 485, 495], "q = (1, 0, 0)": [76, 83, 93, 115, 162, 173, 185, 187, 258, 291, 303, 323, 340, 375, 405, 428, 486, 501], "q = (1/2, 1/2, 0)": [90, 99, 115, 117, 170, 174, 184, 209, 256, 271, 281, 294, 345, 373, 396, 398, 520, 538], "q = (1/2, 1/2, 1/2)": [105, 131, 144, 170, 173, 174, 191, 199, 295, 298, 301, 321, 362, 371, 435, 438, 461, 477], "q = (0, 0, 1/2)": [107, 160, 167, 178, 180, 183, 190, 202, 259, 283, 352, 360, 367, 379, 387, 392, 480, 482]}, "dispersion_cm-1": {"(ζ, 0, 0)": {"ζ = 0": [0, 0, 0, 59, 137, 192, 241, 254, 256, 266, 281, 301, 335, 379, 383, 407, 524, 528], "ζ = 1/4*": [23, 36, 78, 80, 135, 191, 231, 242, 255, 257, 292, 296, 343, 380, 385, 407, 520, 529], "ζ = 1/2*": [47, 66, 112, 127, 146, 186, 187, 220, 255, 258, 292, 307, 351, 374, 399, 406, 511, 523], "ζ = 3/4*": [67, 86, 119, 121, 144, 178, 181, 199, 258, 275, 297, 319, 346, 374, 405, 417, 497, 510], "ζ = 1": [76, 83, 93, 115, 162, 173, 185, 187, 258, 291, 303, 323, 340, 375, 405, 428, 486, 501]}, "(0, ζ, 0)": {"ζ = 0": [0, 0, 0, 59, 137, 194, 226, 254, 256, 258, 285, 301, 335, 379, 383, 424, 526, 528], "ζ = 1/4*": [24, 37, 79, 83, 128, 192, 217, 241, 263, 270, 279, 302, 335, 380, 381, 425, 514, 537], "ζ = 1/2*": [50, 72, 111, 114, 146, 179, 184, 224, 270, 282, 284, 302, 335, 377, 386, 426, 502, 534], "ζ = 3/4*": [73, 95, 105, 115, 147, 172, 178, 204, 264, 289, 303, 309, 338, 375, 396, 427, 492, 516], "ζ = 1": [76, 83, 93, 115, 162, 173, 185, 187, 258, 291, 303, 323, 340, 375, 405, 428, 486, 501]}, "(0, 0, ζ)": {"ζ = 0": [0, 0, 0, 59, 139, 192, 194, 254, 256, 258, 281, 301, 377, 379, 407, 424, 495, 528], "ζ = 1/8*": [40, 40, 79, 88, 165, 183, 191, 250, 250, 271, 276, 312, 371, 388, 405, 417, 492, 524], "ζ = 1/4*": [77, 82, 116, 167, 168, 186, 218, 230, 239, 251, 308, 334, 369, 397, 399, 402, 484, 512], "ζ = 3/8*": [103, 124, 154, 161, 182, 201, 220, 220, 231, 266, 338, 352, 367, 387, 392, 398, 477, 496], "ζ = 1/2": [107, 160, 167, 178, 180, 183, 190, 202, 259, 283, 352, 360, 367, 379, 387, 392, 480, 482]}}, "density_of_states": {"bin_width_cm-1": 40, "percent_of_modes": [0, 2, 9, 10, 15, 8, 9, 7, 11, 8, 8, 3, 7, 1]}, "mean_frequency_cm-1": 274, "mean_frequency_by_element_cm-1": {"Zn": 192, "Ni": 235, "F": 304}, "debye_temperature_of_the_mean_frequency_K": 526, "widest_gap_cm-1": 0, "zero_point_energy_meV_per_atom": 51.0, "vibrational_free_energy_meV_per_atom": {"50 K": 51, "100 K": 49, "200 K": 38, "298 K": 18, "600 K": -81, "1000 K": -271}, "vibrational_entropy_J_per_K_mol_atoms": {"50 K": 1.3, "100 K": 5.6, "200 K": 15.3, "298 K": 23.2, "600 K": 39.1, "1000 K": 51.5}, "isochoric_heat_capacity_J_per_K_mol_atoms": {"50 K": 3.3, "100 K": 9.8, "200 K": 17.9, "298 K": 21.2, "600 K": 23.9, "1000 K": 24.6}, "isochoric_specific_heat_at_298_K_J_per_g_K": 0.636, "mean_on_site_force_constant_N_per_m": {"Zn": 178, "Ni": 232, "F": 122}, "rms_displacement_along_one_axis_at_298_K_Å": {"Zn": 0.082, "Ni": 0.076, "F": 0.101}, "rms_displacement_along_one_axis_at_0_K_Å": {"Zn": 0.042, "Ni": 0.04, "F": 0.061}, "rms_displacement_by_axis_at_298_K_Å": {"Zn": {"a": 0.08, "b": 0.092, "c": 0.074}, "Ni": {"a": 0.08, "b": 0.076, "c": 0.07}, "F": {"a": 0.108, "b": 0.106, "c": 0.087}}}, "structure": {"cell": {"a": 6.63, "b": 6.62, "c": 3.101}, "sites": [["Zn", "2a", 0, 0, 0], ["Ni", "2c", 0.5, 0, 0.5], ["F", "4g", 0.3048, 0, 0], ["F", "4j", 0, 0.1981, 0.5]], "relaxed_in": "r²SCAN+U (U = 2.4 eV on Ni)", "starting_structure": "a calculated one from the Open Quantum Materials Database"}, "ground_state": {"method": "r²SCAN+U", "program": "dft", "energy_above_hull_meV_per_atom": 2, "magnetic_order": "antiferromagnetic"}, "notes_on_the_results": {"notes": ["For the interpolation, each force constant, apart from the dipoles' part, which is summed by Ewald's method, is shared among its pair's periodic images, with weights that fall as the seventh power of their distance, and the shares are then adjusted to meet Born and Huang's conditions of rotational invariance and zero stress. That leaves the modes at the superlattice's own wavevectors as they were calculated.", "The optical frequencies at Γ are without the shift of the longitudinal modes, which takes none above the highest.", "The zone's boundary is listed only where a wave doubles the cell. The softest mode there has 61% of its kinetic energy on Zn and 39% on F, and moves the atoms mostly along b. Zn moves furthest.", "The spectrum has no gap wider than 6 cm⁻¹.", "The forces are those of its calculated antiferromagnetic order at 0 K.", "The dispersion's lines are in the reciprocal axes of the conventional cell, and run from Γ up to the wave that doubles the primitive cell. A point with * is interpolated, which is least sure for the lowest branches, and can make a real mode imaginary, or an imaginary one real. At ζ = 0 the longitudinal modes have their shift for that direction. The moments make some equivalent directions unlike. Each line is only one of those, and its indices don't say which."]}, "run_times": {"this_property": ["r²SCAN+U single point, 23 runs (12 atoms, 64 k-points, spin-polarised): 13 to 27 s each on 4 vCPUs (AMD EPYC), summing to 7.0 min.", "r²SCAN+U single point, 56 runs (spin-polarised): from 6 s (24 atoms, 32 k-points) to 26 s (48 atoms, 16 k-points) on 16 vCPUs (AMD EPYC), summing to 13 min.", "PBEsol+U single point, 2 runs (12 atoms, spin-polarised): 7 s (64 k-points) and 16 s (256 k-points) on 4 vCPUs (AMD EPYC).", "PBEsol+U relaxation (12 atoms, 64 k-points, spin-polarised, 6 steps): 14 s on 4 vCPUs (AMD EPYC).", "PBEsol+U single point with band energies (12 atoms, 256 k-points, bands at 133 k-points, spin-polarised): 14 s on 16 vCPUs (AMD EPYC).", "PBEsol+U single point with band energies (12 atoms, 256 k-points, bands at 5 k-points, spin-polarised): 11 s on 4 vCPUs (AMD EPYC).", "PBEsol+U DFPT permittivity and Born charges with their ground state (12 atoms, 64 k-points, further k-points of its own for the field's response, spin-polarised): 17 s on 16 vCPUs (AMD EPYC).", "phonopy, phonon spectrum and thermal properties from given force constants (6 atoms): 3 s on 4 vCPUs (AMD EPYC).", "phonopy, phonon spectrum and thermal properties from given force constants (6 atoms): 10 s on 1 vCPU (Intel Xeon).", "phonopy, phonon density of states from given force constants (6 atoms): 4 s on 1 vCPU (Intel Xeon).", "phonopy, phonon dispersion from given force constants (6 atoms): 1 s on 1 vCPU (Intel Xeon).", "Together these used 4.1 vCPU-hours."]}}